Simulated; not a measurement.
{"formula": "LaZn2P2", "space_group": "P-3m1", "property": "electric field gradients and quadrupole couplings", "method": {"name": "r²SCAN", "program": "dft", "known_error": "In our tests on 74 crystals, 83 quadrupole couplings of various elements lay typically 10% from the measured ones, and within 25% four times in five, though small ones can be far off."}, "notes": ["The gradients are for atoms at rest. Vzz is the tensor's principal value of largest size. A coupling is the size of eQVzz/h, for the isotope's tabulated quadrupole moment Q (Stone, IAEA, INDC(NDS)-0833, 2021)."], "caution": "Some of these results are doubtful; see the notes after them.", "values": {"sites": {"La": {"Vzz_1e21_V_per_m2": -1.54, "asymmetry": 0.0, "Vzz_axis": "along c", "isotope": "139La", "quadrupole_coupling_size_MHz": 7.65, "highest_NQR_line_MHz": 1.64}, "Zn": {"Vzz_1e21_V_per_m2": 0.26, "asymmetry": 0.0, "isotope": "67Zn", "quadrupole_coupling_size_MHz": 0.774, "highest_NQR_line_MHz": 0.232}, "P": {"Vzz_1e21_V_per_m2": -2.04, "asymmetry": 0.0}}}, "structure": {"cell": {"a": 4.113, "c": 6.851}, "sites": [["La", "1a", 0, 0, 0], ["Zn", "2d", "1/3", "2/3", 0.3605], ["P", "2d", "1/3", "2/3", 0.7225]], "relaxed_in": "r²SCAN", "starting_structure": "a calculated one, made by putting other elements into a structure from the Materials Project or the Crystallography Open Database and relaxing it with the learned potential PET-OMat"}, "ground_state": {"method": "r²SCAN", "program": "dft", "energy_above_hull_meV_per_atom": 46, "magnetic_order": "none"}, "notes_on_the_results": {"notes": ["At Zn and P, a coarser mesh of k-points may change the gradient by up to a quarter, or by 0.04 × 10²¹ V/m² where it is small."]}, "run_times": {"this_property": ["r²SCAN single point with electric field gradients (5 atoms, 4,356 k-points): 12 s on 16 vCPUs (AMD EPYC).", "r²SCAN single point with electric field gradients (5 atoms, 2,304 k-points): 17 s on 4 vCPUs (AMD EPYC).", "Together these used 4.3 vCPU-minutes."]}}